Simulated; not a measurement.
{"stack_from_the_bottom_up": "Cu(111) | Ni2Al3(11-20)", "subject": "The electrical resistance and the adhesion of a clean, sharp join of two conductors, as at the floor of a via in a chip's wiring.", "series": ["Sharp joins with Cu(111) (what changes is the other conductor, and with it the match of the lattices)", "Sharp joins with Ni2Al3(11-20) (what changes is the other conductor, and with it the match of the lattices)"], "method": {"structure": "Plane-wave PAW r²SCAN in our DFT code, at 0 K, with a smooth cutoff centred on 480 eV and no spin–orbit coupling. The slab has 110 atoms and 67 Å², with vacuum beyond it and a dipole correction. Its crystals share one plane lattice, at which each bulk was relaxed along the normal. Each lead's outer planes keep that bulk's spacing, and the upper ones move as one block. The rest was relaxed with 12 k-points in the plane and 0.2 eV of Gaussian smearing, without spin.", "search": "The learned potentials PET-MAD-XS and PET-MAD proposed forms, in 360 relaxations and short anneals. Those varied each crystal's translation and twin, and the number of each lead's atoms at its face (by whole formula units), which come from or go to its bulk. 2 of 2 independent searches ended within 0.01 J/m² of PET-MAD's lowest. r²SCAN relaxed 6 forms, and the lowest that kept both leads' crystals whole is given. The faces, their terminations and orientation, and the repeat were chosen, and not searched. The interfaces were kept sharp, so mixing and reaction weren't tried.", "resistance": "Landauer transmission at zero bias between two semi-infinite perfect crystals, from plane-wave PAW DFT in our DFT code, in r²SCAN, PBEsol and LAK (the meta-GGA of Lebeda, Aschebrock and Kümmel), all on one structure. The junction's potential comes from a slab of 220 atoms, with about 15 Å or more of each crystal, k-points that span 38 Å or more, a Gaussian smearing of 0.1 eV and no search for lower electronic states. Each crystal's potential comes from a bulk run of its own. The plane waves fade out smoothly around 480 eV in r²SCAN, 360 eV in PBEsol and 570 eV in LAK. The conductance per area, G, is averaged over the electrons' energies at 300 K, with the atoms at rest, and is summed over 82 inequivalent k-points in r²SCAN, on a fixed mesh of 20×8. With G₁ and G₂ the perfect crystals' ballistic conductances, the specific resistance is 1/G − (1/G₁ + 1/G₂)/2, a formula that takes the arriving electrons' directions to be randomised. 1 fΩ m² is 10⁻¹⁵ Ω m².", "adhesion": "The work of adhesion parts two materials. A bare lead is left with a perfect, pure face, for which any atoms come from or go to its bulk. Each half keeps the stack's plane lattice, and was shaken and relaxed by r²SCAN, with no search for reconstructions. The energies are single points with 28 k-points and 0.15 eV of smearing, extrapolated to none, each with a search for lower electronic states, which tries other magnetic orders in r²SCAN only. PBEsol and RPBE use r²SCAN's structures, scaled evenly to their own mean volume of the two leads."}, "checks_and_errors": {"resistance": "This method missed its lab check. On sharp joins of 27 pairs of elemental metals, the main method differed from the resistances measured in cold, mostly sputtered multilayers by a factor of 1.8 on average, with 16 too high, and several off by over threefold. A magnet counted by a quarter of the sum of its two spins' resistances. Without the 4 pairs that mix most in those samples the mean factor was 1.6. Where two pairs' measurements differ by over 75%, it ordered them rightly 83% of the time. Through a layer of h-BN it was many orders of magnitude under the one measurement, whose transferred sheet may not have been in clean contact. We found no usable measurement for a conducting liner, a residue or a compound's join. As a second code, SIESTA with TBtrans repeated 88 of our smaller junctions in PBEsol, on the same structures and by the same formula. Of those, 53 had a liner or residue, and 81 were drawn at random. It gave no result on 2 more. It hadn't finished 2 more. Our DFT code's whole resistance differed from SIESTA's by a median 1.9%, and by at most 17%.", "adhesion": "Works of adhesion missed our lab check, on 12 similar pairs, nearly all with Cu. Clean cells at 0 K differed from the measurements, most of which were made hot, by 99% of their size on average (10 too high).", "our_tests_of_these_stacks": "In 12 stacks, longer leads with refined k-points moved the resistance by under 4%, but by 9% through graphene. In eight, denser k-points moved the work by under 1%. Relaxing 4 Å more of each lead moved the work by up to 3%, and the resistance by up to 4% in six joins and by 5, 9 and 21% through three crystalline films. In 12 joins drawn at random, a search of twice the effort from another seed found a form over 0.01 J/m² lower once, by 0.02 J/m². Another orientation can change both values far more. ", "limits": "A real join is often rough, mixed or contaminated. A small repeat has no widely spaced misfit dislocations, and fixes the crystals' orientation and strain."}, "layers_in_r²SCAN": {"lower Cu": {"crystal": "fcc", "surface_cells": 12, "principal_strains_in_the_plane_percent": [2.8, -1.9], "strain_along_the_normal_percent": -0.3}, "upper Ni2Al3": {"crystal": "D513", "surface_cells": 2, "principal_strains_in_the_plane_percent": [2.0, -2.7], "strain_along_the_normal_percent": 0.4, "least_angle_between_its_closest_rows_and_those_of_the_crystal_below_deg": 0}, "atoms_added_to_the_lower_and_the_upper_lead's_perfect_face": [0, 0]}, "resistance": {"by_method": {"r²SCAN": {"specific_resistance_fOhm_m2": 0.755, "conductance_per_fOhm_m2": 0.481, "perfect_crystal's_ballistic_conductance_per_fOhm_m2": {"lower Cu": 1.11, "upper Ni2Al3": 0.571}, "percent_of_channels_reflected": {"lower Cu": 56.9, "upper Ni2Al3": 15.8}, "percent_that_must_reflect_for_want_of_a_channel_at_the_same_wavevector_of_this_cell": {"lower Cu": 49.0, "upper Ni2Al3": 0.0}, "change_in_the_resistance_on_every_other_k_point_percent": 3.1}, "PBEsol": {"specific_resistance_fOhm_m2": 0.704, "conductance_per_fOhm_m2": 0.5031, "perfect_crystal's_ballistic_conductance_per_fOhm_m2": {"lower Cu": 1.11, "upper Ni2Al3": 0.599}, "percent_of_channels_reflected": {"lower Cu": 54.8, "upper Ni2Al3": 16.0}, "percent_that_must_reflect_for_want_of_a_channel_at_the_same_wavevector_of_this_cell": {"lower Cu": 46.0, "upper Ni2Al3": 0.0}, "change_in_the_resistance_on_every_other_k_point_percent": 2.2}, "LAK": {"specific_resistance_fOhm_m2": 0.793, "conductance_per_fOhm_m2": 0.4656, "perfect_crystal's_ballistic_conductance_per_fOhm_m2": {"lower Cu": 1.11, "upper Ni2Al3": 0.551}, "percent_of_channels_reflected": {"lower Cu": 58.2, "upper Ni2Al3": 15.6}, "percent_that_must_reflect_for_want_of_a_channel_at_the_same_wavevector_of_this_cell": {"lower Cu": 51.0, "upper Ni2Al3": 0.0}, "change_in_the_resistance_on_every_other_k_point_percent": 2.6}}, "range_across_methods_as_percent_of_their_mean": 11.8, "what_it_adds_to_a_via_of_10_by_10_nm_in_r²SCAN_ohm": 7.55, "specific_resistance_if_the_join_scattered_every_electron_at_random_from_r²SCAN's_leads_fOhm_m2": 1.32}, "adhesion": {"lower Cu | upper Ni2Al3": {"work_of_adhesion_J_m2": {"r²SCAN": 2.99, "PBEsol": 3.12, "RPBE": 2.28}, "work_functions_of_the_parted_faces_in_r²SCAN_eV": {"lower half": 4.82, "upper half": 4.81}}}, "other_low_forms": [{"r²SCAN_energy_over_the_given_form_J_m2": 0.016, "r²SCAN_specific_resistance_fOhm_m2": 0.745}], "bonds_and_charges_in_r²SCAN": {"lower Cu | upper Ni2Al3": {"spacing_of_the_two_first_layers_A": 2.07, "their_ranges_of_heights_A": [0.13, 0.08], "pairs_of_the_two_materials": {"Cu-Al": {"shortest_A": 2.42, "within_3.04_A": {"per_nm2": 29.8, "mean_A": 2.64}}, "Cu-Ni": {"shortest_A": 2.44, "within_3.14_A": {"per_nm2": 23.9, "mean_A": 2.7}}}, "atoms_at_the_interface": {"lower Cu": {"Cu": {"atoms": 12, "mean_bader_charge_e": -0.21}}, "upper Ni2Al3": {"Al": {"atoms": 6, "mean_bader_charge_e": 1.74}, "Ni": {"atoms": 4, "mean_bader_charge_e": -1.97}}}}, "the leads' deeper relaxed planes": {"lower Cu": {"Cu": {"atoms": 24, "mean_bader_charge_e": 0.0}}, "upper Ni2Al3": {"Al": {"atoms": 12, "mean_bader_charge_e": 1.84}, "Ni": {"atoms": 8, "mean_bader_charge_e": -2.76}}}, "net_bader_charge_e_per_nm2": {"lower Cu": -3.8, "upper Ni2Al3": 3.8}}, "structure": {"about": "The relaxed slab. Its first 24 atoms and its next 20 are perfect crystal, which the lower and the upper lead continue.", "cell_A": [[4.9618, 0.0, 0.0], [0.0, 13.5071, 0.0], [0.0, 0.0, 32.0]], "atoms_A": [["Cu", 0.0, 3.215, 8.557], ["Cu", 3.721, 5.466, 8.557], ["Cu", 2.481, 7.717, 8.557], ["Cu", 1.24, 9.968, 8.557], ["Cu", 0.0, 12.22, 8.557], ["Cu", 3.721, 0.964, 8.557], ["Cu", 2.481, 3.215, 8.557], ["Cu", 1.24, 5.466, 8.557], ["Cu", 0.0, 7.717, 8.557], ["Cu", 3.721, 9.968, 8.557], ["Cu", 2.481, 12.22, 8.557], ["Cu", 1.24, 0.964, 8.557], ["Cu", 3.721, 4.019, 6.5], ["Cu", 2.481, 6.27, 6.5], ["Cu", 1.24, 8.521, 6.5], ["Cu", 0.0, 10.772, 6.5], ["Cu", 3.721, 13.023, 6.5], ["Cu", 2.481, 1.767, 6.5], ["Cu", 1.24, 4.019, 6.5], ["Cu", 0.0, 6.27, 6.5], ["Cu", 3.721, 8.521, 6.5], ["Cu", 2.481, 10.772, 6.5], ["Cu", 1.24, 13.023, 6.5], ["Cu", 0.0, 1.767, 6.5], ["Al", 2.5, 0.801, 22.808], ["Al", 2.5, 7.554, 22.808], ["Al", 4.242, 5.319, 22.808], ["Al", 4.242, 12.072, 22.808], ["Al", 0.759, 3.037, 22.808], ["Al", 0.759, 9.79, 22.808], ["Ni", 1.77, 5.298, 22.808], ["Ni", 1.77, 12.051, 22.808], ["Ni", 3.231, 3.058, 22.808], ["Ni", 3.231, 9.811, 22.808], ["Al", 2.5, 4.178, 24.818], ["Al", 2.5, 10.931, 24.818], ["Al", 4.242, 8.695, 24.818], ["Al", 4.242, 1.942, 24.818], ["Al", 0.759, 6.414, 24.818], ["Al", 0.759, 13.167, 24.818], ["Ni", 1.77, 8.674, 24.818], ["Ni", 1.77, 1.921, 24.818], ["Ni", 3.231, 6.435, 24.818], ["Ni", 3.231, 13.188, 24.818], ["Cu", 3.712, 0.795, 14.671], ["Cu", 2.71, 3.009, 14.677], ["Cu", 1.479, 5.282, 14.714], ["Cu", 0.006, 7.557, 14.764], ["Cu", 3.498, 9.801, 14.714], ["Cu", 2.244, 12.084, 14.683], ["Cu", 1.233, 0.803, 14.669], ["Cu", 0.247, 3.069, 14.794], ["Cu", 3.962, 5.26, 14.786], ["Cu", 2.485, 7.54, 14.695], ["Cu", 1.017, 9.843, 14.793], ["Cu", 4.702, 12.034, 14.8], ["Cu", 2.462, 1.612, 12.623], ["Cu", 1.316, 3.87, 12.66], ["Cu", 0.099, 6.121, 12.692], ["Cu", 3.745, 8.368, 12.662], ["Cu", 2.398, 10.626, 12.652], ["Cu", 1.125, 12.87, 12.643], ["Cu", 4.942, 1.638, 12.659], ["Cu", 3.808, 3.882, 12.672], ["Cu", 2.585, 6.118, 12.653], ["Cu", 1.256, 8.383, 12.691], ["Cu", 4.884, 10.627, 12.696], ["Cu", 3.624, 12.866, 12.651], ["Cu", 1.221, 2.42, 10.597], ["Cu", 0.026, 4.672, 10.609], ["Cu", 3.769, 6.915, 10.606], ["Cu", 2.498, 9.163, 10.612], ["Cu", 1.212, 11.414, 10.601], ["Cu", 4.915, 0.167, 10.599], ["Cu", 3.707, 2.421, 10.598], ["Cu", 2.509, 4.668, 10.604], ["Cu", 1.281, 6.921, 10.615], ["Cu", 0.021, 9.17, 10.611], ["Cu", 3.702, 11.415, 10.607], ["Cu", 2.436, 0.156, 10.594], ["Al", 2.509, 4.205, 16.775], ["Al", 2.5, 10.897, 16.778], ["Al", 4.273, 8.724, 16.847], ["Al", 4.244, 1.946, 16.828], ["Al", 0.732, 6.382, 16.84], ["Al", 0.75, 13.145, 16.824], ["Ni", 1.78, 8.636, 16.798], ["Ni", 1.761, 1.928, 16.769], ["Ni", 3.227, 6.469, 16.798], ["Ni", 3.23, 13.172, 16.775], ["Al", 2.5, 7.553, 18.805], ["Al", 2.496, 0.799, 18.771], ["Al", 4.233, 12.071, 18.792], ["Al", 4.227, 5.317, 18.806], ["Al", 0.776, 9.79, 18.808], ["Al", 0.766, 3.034, 18.787], ["Ni", 1.771, 12.046, 18.783], ["Ni", 1.761, 5.296, 18.797], ["Ni", 3.241, 9.808, 18.8], ["Ni", 3.228, 3.058, 18.781], ["Al", 2.503, 10.934, 20.805], ["Al", 2.497, 4.173, 20.804], ["Al", 4.241, 1.94, 20.795], ["Al", 4.243, 8.69, 20.807], ["Al", 0.759, 13.168, 20.796], ["Al", 0.759, 6.416, 20.806], ["Ni", 1.769, 1.92, 20.795], ["Ni", 1.771, 8.678, 20.807], ["Ni", 3.23, 13.188, 20.795], ["Ni", 3.23, 6.429, 20.806]]}, "run_times": ["r²SCAN relaxation of a bulk crystal, in our DFT code (1 atoms): 4 s on 8 vCPUs (AMD EPYC).", "r²SCAN relaxation of a bulk crystal, in our DFT code (5 atoms): 31 s on 16 vCPUs (AMD EPYC).", "r²SCAN relaxation of the bulk crystals on their common plane lattice, in our DFT code (5 atoms): 75 s on 16 vCPUs (AMD EPYC).", "search for the stack's forms with the learned potentials PET-MAD-XS and PET-MAD, 2 runs (110 atoms): 398 to 534 s each on 16 vCPUs (AMD EPYC).", "r²SCAN relaxation of the stack, in our DFT code, 6 runs (109 to 110 atoms): 113 to 171 s each on 16 vCPUs (AMD EPYC).", "r²SCAN single point of a strained bulk crystal, in our DFT code (1 atoms): 80 s on 16 vCPUs (Intel Xeon).", "r²SCAN single point, in our DFT code, 2 runs (110 atoms): 47 to 60 s each on one H100.", "r²SCAN relaxation of one of the parted halves, in our DFT code, 2 runs (50 to 60 atoms): 77 to 90 s each on 16 vCPUs (AMD EPYC).", "r²SCAN single point, in our DFT code, 2 runs (50 to 60 atoms): 246 to 1,368 s each on 16 vCPUs (AMD EPYC, Intel Xeon).", "PBEsol relaxation of a bulk crystal, in our DFT code (1 atoms): 4 s on 8 vCPUs (AMD EPYC).", "PBEsol relaxation of a bulk crystal, in our DFT code (5 atoms): 36 s on 16 vCPUs (Intel Xeon).", "PBEsol single point, in our DFT code, 2 runs (50 to 60 atoms): 413 to 686 s each on 16 vCPUs (Intel Xeon).", "RPBE relaxation of a bulk crystal, in our DFT code (1 atoms): 7 s on 8 vCPUs (AMD EPYC).", "RPBE relaxation of a bulk crystal, in our DFT code (5 atoms): 56 s on 16 vCPUs (Intel Xeon).", "RPBE single point, in our DFT code, 2 runs (50 to 60 atoms): 390 to 629 s each on 16 vCPUs (Intel Xeon).", "PBEsol single point, in our DFT code (110 atoms): 25 s on one H100.", "RPBE single point, in our DFT code (110 atoms): 26 s on one H100.", "r²SCAN transmission in our DFT code, 2 runs (220 atoms): 96 to 97 s each on one H100.", "PBEsol transmission in our DFT code (220 atoms): 82 s on one H100.", "LAK transmission in our DFT code (220 atoms): 126 s on one H100."]}